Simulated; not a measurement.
{"formula": "TiTaMo6", "space_group": "P4/mmm", "property": "electric field gradients and quadrupole couplings", "method": {"name": "r²SCAN", "program": "dft", "known_error": "In our tests on 74 crystals, 83 quadrupole couplings of various elements lay typically 10% from the measured ones, and within 25% four times in five, though small ones can be far off."}, "notes": ["The gradients are for atoms at rest. Vzz is the tensor's principal value of largest size. A coupling is the size of eQVzz/h, for the isotope's tabulated quadrupole moment Q (Stone, IAEA, INDC(NDS)-0833, 2021). A site's number counts its element's sites in the structure's order.", "Spin–orbit coupling is left out, which can move the gradients at and beside Ta. In our tests it moved some heavy elements' by next to nothing, and Bi's in Bi₂Se₃ by over half."], "caution": "Some of these results are doubtful; see the notes after them.", "values": {"sites": {"Ti": {"Vzz_1e21_V_per_m2": 0.19, "asymmetry": 0.0, "Vzz_axis": "along c", "isotope": "49Ti", "quadrupole_coupling_size_MHz": 1.14, "highest_NQR_line_MHz": 0.244}, "Ta": {"Vzz_1e21_V_per_m2": -1.01, "asymmetry": 0.0, "isotope": "181Ta", "quadrupole_coupling_size_MHz": 77.4, "highest_NQR_line_MHz": 16.6}, "Mo1": {"Vzz_1e21_V_per_m2": null}, "Mo2": {"Vzz_1e21_V_per_m2": null}, "Mo3": {"Vzz_1e21_V_per_m2": 1.11, "asymmetry": 0.96, "isotope": "95Mo", "quadrupole_coupling_size_MHz": 0.592, "highest_NQR_line_MHz": 0.157}}}, "structure": {"cell": {"a": 4.478, "c": 6.321}, "sites": [["Ti", "1a", 0, 0, 0], ["Ta", "1d", 0.5, 0.5, 0.5], ["Mo", "1b", 0, 0, 0.5], ["Mo", "1c", 0.5, 0.5, 0], ["Mo", "4i", 0, 0.5, 0.2487]], "relaxed_in": "r²SCAN", "starting_structure": "a calculated one from the Open Quantum Materials Database"}, "ground_state": {"method": "r²SCAN", "program": "dft", "energy_above_hull_meV_per_atom": 37, "magnetic_order": "none"}, "notes_on_the_results": {"notes": ["In 10²¹ V/m², Vzz comes out as +0.13 (asymmetry 0.00) at Mo1 and −0.11 (asymmetry 0.00) at Mo2. That isn't given as a value, since it changes much with the k-points.", "At Ta and Mo3, a coarser mesh of k-points may change the gradient by up to a quarter, or by 0.04 × 10²¹ V/m² where it is small.", "Where the asymmetry is near 1, Vzz's sign and axis say little."]}, "run_times": {"this_property": ["r²SCAN single point with electric field gradients (8 atoms, 2,916 k-points): 11 s on 16 vCPUs (AMD EPYC).", "r²SCAN single point with electric field gradients (8 atoms, 1,372 k-points): 26 s on 4 vCPUs (AMD EPYC).", "Together these used 4.7 vCPU-minutes."]}}